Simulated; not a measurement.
{"formula": "Pb2CdO2I2", "space_group": "C2/m", "property": "refractive index and optical absorption", "method": {"name": "r²SCAN+rVV10 by independent particles, moved to HSE06's gap, without excitons, local fields, phonons or spin–orbit coupling", "program": "dft", "known_error": "In our tests on 54 crystals with direct gaps over 1.2 eV, it missed the refractive index measured below the gap by 3% on average, while Abbe numbers were about a quarter too high, and absorption near the edge was often only half the measured."}, "notes": ["Local fields would lower the index and the absorption most for light polarised perpendicular to its layers. In our tests on four layered semiconductors, that index less the one within the layers was 0.2 to 0.6 too high, so a large birefringence may be half the real one, and a small one many times too small or of the wrong sign. If p, d or f levels of Pb and I form a band edge, spin–orbit coupling mixes them, which can brighten a weak or forbidden transition, though not one that parity forbids, and can shrink the spread between polarisations.", "The onsets share the error of HSE06's gap. In our tests on ten halides of Tl or Pb, HSE06 without spin–orbit coupling missed the measured gap by 0.3 eV on average, either way.", "In our tests on five halides of Tl or Pb, HSE06's gap with the coupling was 0.4 to 1.0 eV narrower than the measured one.", "Coordinates of k are in the reciprocal axes of the conventional cell.", "The remaining notes are on the crystal's structure and ground state.", "The gap in r²SCAN+rVV10 is typically 20 to 30% too narrow, by our tests.", "With spin–orbit coupling a gap in r²SCAN+rVV10 is usually too narrow, so it needn't be nearer the real one than the gap without."], "caution": "Some of these results are doubtful; see the notes after them.", "values": {"refractive_index_at_long_wavelengths": 2.4, "electronic_permittivity": 5.74, "refractive_index_at_589_nm": 2.53, "refractive_index_at_589_nm_by_polarisation": {"at 47° from c": 2.44, "along b": 2.54, "at 14° from a": 2.62}, "birefringence_at_long_wavelengths": 0.137, "birefringence_at_589_nm": 0.175, "abbe_number": 13, "onset_of_direct_absorption_at_1_per_μm_eV": 3.27, "onset_above_band_gap_eV": 0.24, "onset_of_direct_absorption_at_10_per_μm_eV": 3.78, "direct_absorption_at_589_nm_per_μm": 0, "efficiency_of_an_ideal_solar_cell_0.5_μm_thick_by_direct_absorption_percent": 2.1}, "structure": {"cell": {"a": 12.535, "b": 4.02, "c": 8.35, "beta": 122.32}, "sites": [["Pb", "4i", 0.1941, 0, 0.7881], ["Cd", "2a", 0, 0, 0], ["O", "4i", 0.1915, 0, 0.0605], ["I", "4i", 0.4289, 0, 0.6808]], "relaxed_in": "r²SCAN+rVV10", "starting_structure": "a calculated one, made by putting other elements into a structure from the Materials Project or the Crystallography Open Database and relaxing it with the learned potential PET-OMat"}, "ground_state": {"method": "r²SCAN+rVV10", "program": "dft", "energy_above_hull_meV_per_atom": 0, "magnetic_order": "none"}, "notes_on_the_results": {"notes": ["Every transition is moved up by 0.50 eV, which makes the least direct gap 3.23 eV, as in HSE06. The band gap in HSE06 is 3.03 eV, and without phonons nothing is absorbed between the two.", "The transition across r²SCAN+rVV10's least direct gap, at a point near k = (1.07, 0, −0.27), is weak: its Kane energy 2|p|²/m is 0.93 eV, as a mean over polarisations. The first transition at that point whose mean Kane energy is 1 eV or more lies 0.62 eV higher.", "Some polarisation reaches 1 per μm at 3.23 eV, and at 3.54 eV all of them do, a spread of 0.31 eV. The first polarisation lies nearly perpendicular to the bc plane and the last at 5° from c, 89° apart.", "Up to 10 eV, the mean ε₂, smoothed by 0.1 eV, has peaks of 9.1 at 5.1 eV, 7.7 at 6.8 eV and 4.7 at 9.2 eV.", "Sunlight (AM1.5G) offers 1.7 mA/cm² above the band gap of 3.03 eV, of which a film 500 nm thick on a mirror, with no reflection at its front, absorbs 0.8 by direct transitions. With only the radiative loss of a perfect absorber with that gap, a film's efficiency would be 2.1%.", "Spin–orbit coupling, which is left out, narrows the least direct gap by 0.31 eV, and may move the onsets by as much. A solar cell's efficiency could be far from this one."]}, "run_times": {"this_property": ["HSE06 single point with band energies (7 atoms, 72 k-points, bands at 5 k-points): 23 s on 16 vCPUs (AMD EPYC).", "r²SCAN+rVV10 single point with independent-particle optics (7 atoms, 108 k-points, 80 bands, k·p interpolation between the k-points): 46 s on 4 vCPUs (Intel Xeon).", "r²SCAN+rVV10 single point with independent-particle optics (7 atoms, 108 k-points, 1 k-point for the optics, 15 empty bands): 22 s on 4 vCPUs (Intel Xeon).", "Together these used 11 vCPU-minutes."]}}